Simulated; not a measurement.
{"formula": "NaCaYCdF8", "space_group": "I-4m2", "property": "spin–orbit splittings at the band edges", "method": {"name": "r²SCAN with spin–orbit coupling", "program": "dft", "known_error": "In our tests on 11 semiconductors with no atom heavier than tellurium, r²SCAN's split-off energies were typically 5% under the measured ones (in Carrier and Wei, arXiv:cond-mat/0403409), while its gaps are usually too narrow, and its spin splittings have had only one test against measurement (Sakano et al., arXiv:1205.3005)."}, "notes": ["The bands, and so the gap, were made self-consistent with spin–orbit coupling, with no atom moved.", "Coordinates of k are in the reciprocal axes of the conventional cell.", "The remaining notes are on the crystal's structure and ground state.", "The gap of a halide in r²SCAN is typically 25 to 35% too narrow, by our tests."], "structure": {"cell": {"a": 5.413, "c": 10.769}, "sites": [["Na", "2a", 0, 0, 0], ["Ca", "2c", 0, 0.5, 0.25], ["Y", "2b", 0, 0, 0.5], ["Cd", "2d", 0, 0.5, 0.75], ["F", "16j", 0.2416, 0.2403, 0.3755]], "relaxed_in": "r²SCAN", "starting_structure": "a calculated one from the Materials Project"}, "values": {"r²SCAN_gap_without_the_coupling_eV": 6.05, "r²SCAN_gap_with_the_coupling_eV": 6.04, "valence_top_at": "near k = (0, 0, 0.57)", "conduction_bottom_at": "Γ", "valence_spin_splitting_meV": 0, "conduction_spin_splitting_meV": 0, "conduction_spin_splitting_coefficient_α_eV_Å": "under 0.05"}, "ground_state": {"method": "r²SCAN", "program": "dft", "energy_above_hull_meV_per_atom": 16, "magnetic_order": "none"}, "notes_on_the_results": {"notes": ["Without the coupling, neither edge is a threefold level that lies clear of the other bands, so no split-off energy is given.", "Spins at the valence edge: the band's two branches lie within 1 meV of each other. The edge is a valley away from the k-points at which time reversal makes them meet, so it has no linear coefficient.", "Spins at the conduction edge: the band's two branches lie within 1 meV of each other. Near Γ they have no splitting that is linear in k, or one with a coefficient under 0.05 eV Å."]}, "run_times": {"this_property": ["r²SCAN+SOC single point with band energies (12 atoms, 75 k-points, with a search for the band edges over many further k-points): 26 s on 16 vCPUs (Intel Xeon)."]}}